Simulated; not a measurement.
{"formula": "C2H5N5", "space_group": "P3_1", "property": "orbital make-up of the electronic states", "method": {"name": "r²SCAN+rVV10, with Löwdin's projections of the states", "program": "our DFT code", "known_error": "In our tests on 61 crystals, our DFT code and VASP agreed within 0.05 eV on a centre and 1 point on a share nine times in ten, but another choice of orbitals often changes a share by 10 to 60% of itself, and typically moves a centre by 0.1 eV, or by 0.3 for an early metal's d and 0.7 for a metal's p."}, "notes": ["Our DFT code projects the states on free atoms' orbitals, made orthogonal by Löwdin's method, and our own script averages over energy, so counts and shares are approximate.", "A shell's centre is the mean energy of the middle 80% of its filled states, over all its element's atoms, and its marks are the means around their 10% and 90% points. Its count includes its share of the bonds, so a formally empty shell has one too.", "What a shell has below the lowest energy that is counted, as in the 2s bands of N, O and F, is left out, so its count can be short.", "Energies are from the valence-band top, and states are counted down to −12 eV. A shell may have gaps between its marks, so its centre is a mean and needn't be a level. Weight in a distant band can pull a mark far out, and the centre too.", "The shares of the highest filled and the lowest empty state are means over any states that are degenerate with them. Those within 0.3 eV can differ, since a flatter band nearby can outweigh that state.", "The rest of the states lies in shells that aren't named, such as most elements' outer s, or in no orbital, as between the atoms.", "The remaining notes are on the crystal's structure and ground state.", "In a crystal of molecules, the gap in r²SCAN+rVV10 was typically 35 to 45% narrower than by G₀W₀ in our tests."], "values": {"filled_shells": {"C 2p": {"electrons_per_atom": 2.6, "centre_eV": -4.77, "lower_mark_eV": -9.0, "upper_mark_eV": -0.5}, "H 1s": {"electrons_per_atom": 0.5, "centre_eV": -5.56, "lower_mark_eV": -8.2, "upper_mark_eV": -2.6}, "N 2p": {"electrons_per_atom": 3.4, "centre_eV": -3.63, "lower_mark_eV": -8.8, "upper_mark_eV": -0.4}}, "shares_within_0.3_eV_of_the_valence_band_top_percent": {"N 2p": 69, "C 2p": 23, "H 1s": 4, "the rest": 5}, "shares_within_0.3_eV_of_the_conduction_band_bottom_percent": {"N 2p": 89, "C 2p": 3, "H 1s": 2, "the rest": 6}, "shares_of_the_highest_filled_state_percent": {"N 2p": 68, "C 2p": 24, "H 1s": 4, "the rest": 4}, "shares_of_the_lowest_empty_state_percent": {"N 2p": 90, "H 1s": 3, "C 2p": 1, "the rest": 7}}, "structure": {"cell": {"a": 7.172, "c": 6.834}, "sites": [["C", "3a", 0.0141, 0.3908, 0], ["C", "3a", 0.0503, 0.4124, 0.7847], ["H", "3a", 0.0656, 0.1295, 0.7322], ["H", "3a", 0.2215, 0.5138, 0.7515], ["H", "3a", 0.2349, 0.0192, 0.2054], ["H", "3a", 0.2869, 0.1889, 0.3921], ["H", "3a", 0.5223, 0.0361, 0.3857], ["N", "3a", 0.2256, 0.0254, 0.3583], ["N", "3a", 0.2336, 0.0066, 0.775], ["N", "3a", 0.3108, 0.0344, 0.9578], ["N", "3a", 0.4624, 0.4639, 0.4438], ["N", "3a", 0.4898, 0.0292, 0.9601]], "relaxed_in": "r²SCAN+rVV10", "starting_structure": "a measured one from the Crystallography Open Database"}, "ground_state": {"method": "r²SCAN+rVV10", "program": "our DFT code", "energy_above_hull_meV_per_atom": 206, "magnetic_order": "none"}, "run_times": {"this_property": ["Our DFT code, r²SCAN+rVV10 single point with density of states (36 atoms, 4×4×4 k-mesh, 648-point k-mesh for the density of states): 51 s on 16 vCPUs (AMD EPYC)."]}}